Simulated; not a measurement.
{"material": "amorphous SiO₂/largely crystalline HfO₂ with an oxide layer of 75% V and 25% Tc", "family": "dipole layers between amorphous silica and largely crystalline hafnia", "design": {"dopant": "Tc", "codopant": "V", "share": 75}, "added_cations_1e14_per_cm2": {"Tc": 1.81, "V": 5.44}, "method": "Learned potentials made this structure. NEP89 quenched the two films, and PET-MAD relaxed them, and then, with every mass set to 25 u, melted the middle of the stack at 5000 K, held it at 3200 K for 4.5 ps, cooled it to 1400 K in 9 ps and then to 100 K, and relaxed it. r²SCAN at 500 eV (PAW, Γ point, dipole correction) then relaxed it for up to 12 steps, towards 0.12 eV/Å. Atoms tagged 0 stayed where the potentials put them, and those tagged 2 moved as one body. The undoped stacks' and crystalline oxides' values were calculated beforehand in the DFT code, with the same PAW files. A threshold shift is the vacuum step of a blank, which is the same stack with a layer of HfO₂, less this stack's. In trials with Tc alone, no chain of bonds joined the silica to the hafnia in 8 of 11 cells. The shift of such a cell is that of two separate faces with the oxide between them, and not of a bonded gate stack.", "check_against_measurements": "This method missed its check: for six elements, differences between mean shifts were 0.32 V off, where 0.25 was allowed and predicting no change gives 0.44. That supports a large change's direction, and not its size. The other quantities are unchecked. No measured shift was compared for Tc. No measured shift was compared for V.", "limits": "There is no silicon channel, gate metal or fixed charge, and the layer was put at the interface by hand. The potentials have no explicit long-range electrostatics. PET-MAD's energies favour large dipoles more than r²SCAN's do, so it probably exaggerates differences between layers. The slab's free faces can set its gap. The melt's height is fixed by an assumed volume for each oxide, which the added thickness mostly repeats.", "note": "This is one small glass. Its step scatters from glass to glass by 0.6 to 1.2 V, depending on the layer, so only the mean of many is a prediction. A state's shares are as the DFT code divides it among the atoms, and another division would give other shares.", "zero_of_the_shifts": "The blank only adds HfO₂ to HfO₂, which should shift nothing, yet its vacuum step lies 0.26 ± 0.05 V from that of the stack with no layer, for an unknown cause. So the zero of these shifts is unsure by about that much, and those from the blank were mostly more negative than the measured ones. This layer's mean shift is negative from the blank and positive from the stack with no layer, so the calculation doesn't show which way it moves a threshold.", "r2SCAN": {"vacuum_step_hafnia_less_silica_eV": 0.036, "slab_gap_eV": 0.891, "highest_filled_state_shares": {"O": 0.94, "Si": 0.0, "Hf": 0.05, "V": 0.0, "Tc": 0.01}, "lowest_empty_state_shares": {"O": 0.47, "Si": 0.0, "Hf": 0.03, "V": 0.02, "Tc": 0.48}, "threshold_shift_V": -1.529, "largest_force_left_eV_per_angstrom": 0.062, "dopants": {"Tc": {"effective_coordination_number": 4.88, "oxygen_bond_angstrom": 1.787, "share_of_its_oxygens_on_Si": 0.0, "share_of_its_oxygens_on_Hf": 0.7}, "V": {"effective_coordination_number": 3.7, "oxygen_bond_angstrom": 1.706, "share_of_its_oxygens_on_Si": 0.1, "share_of_its_oxygens_on_Hf": 0.55}}, "Si_O_Si_bridges": 47, "oxygens_on_one_Si": 2, "O_O_bonds": 0}, "HSE06_on_that_structure": {"vacuum_step_hafnia_less_silica_eV": 0.106, "slab_gap_eV": 1.628}, "structure_from_the_learned_potentials": {"cell_angstrom": [10.5, 10.5, 31.0], "elements": "O Si Si O O Si Si O O Si O O Si O O O O O Si O O O O O O O O O Si O O Si O O O Si Si O O O Si O O O Si O O Si O O Si Si Si O Si O O O O Si O O Si Si Si O Si Si O O O O Hf Hf O Hf Hf O O O Hf Hf O O O O O O O O O O Hf O O O Hf Hf Hf O O O O O O Hf O Hf O O O O O O O O O Hf Hf Hf O O O Hf O O O Hf O O Hf Hf Hf O O Hf O O Hf O O Hf O Hf V O O O V O O O O O O O O O Tc O O O V Tc V O O O O O V V O O", "tags": "100010111110100100110000101010101110111100001000010111000110101000100110121112112212122212122221121221112221121211222221211111121211212222111122111111111111111111111111111111", "positions_angstrom": [[10.244, 0.079, 10.146], [2.773, 7.508, 6.274], [5.548, 6.995, 7.078], [3.584, 1.217, 8.019], [2.664, 1.517, 10.524], [3.217, 6.475, 8.785], [10.426, 5.001, 10.781], [2.91, 2.382, 13.078], [4.394, 10.11, 10.102], [4.602, 9.738, 11.692], [8.285, 2.525, 9.384], [2.497, 7.604, 7.874], [2.406, 1.189, 12.102], [8.548, 8.969, 6.116], [0.393, 4.509, 6.853], [10.165, 8.92, 12.232], [6.854, 7.806, 7.59], [10.115, 5.268, 9.216], [3.943, 1.101, 9.587], [4.509, 8.154, 12.051], [9.142, 8.653, 8.687], [6.147, 5.694, 6.317], [2.276, 0.732, 5.887], [8.913, 0.657, 7.653], [1.445, 4.453, 11.099], [10.33, 0.14, 5.509], [0.844, 0.855, 12.38], [8.212, 4.478, 7.56], [10.132, 10.463, 11.777], [4.796, 1.503, 5.737], [9.276, 3.994, 11.339], [2.027, 4.667, 6.807], [2.885, 6.546, 10.34], [8.69, 0.38, 12.331], [5.174, 2.106, 9.948], [0.05, 9.358, 9.107], [5.379, 3.706, 9.75], [3.357, 10.418, 12.481], [6.025, 10.364, 12.177], [1.886, 7.8, 12.446], [6.69, 4.342, 7.017], [7.545, 0.778, 5.393], [4.416, 7.71, 6.122], [2.776, 3.269, 6.397], [7.295, 0.656, 11.576], [5.593, 3.934, 8.16], [2.401, 5.958, 5.839], [9.656, 5.201, 7.668], [9.346, 6.672, 7.057], [7.234, 2.269, 11.793], [8.824, 0.057, 6.121], [2.922, 5.136, 11.181], [0.577, 7.808, 11.534], [0.873, 8.282, 10.005], [1.202, 10.078, 6.214], [2.55, 5.073, 8.295], [4.798, 6.534, 8.439], [10.303, 6.4, 11.566], [4.065, 4.285, 10.464], [6.364, 1.635, 6.15], [6.706, 4.34, 10.45], [6.475, 1.238, 7.732], [7.924, 3.313, 10.766], [3.366, 1.736, 6.504], [7.773, 1.135, 8.716], [0.888, 9.844, 7.805], [3.346, 7.319, 12.839], [8.456, 7.984, 7.382], [6.737, 3.186, 5.905], [3.424, 5.693, 12.628], [7.4, 0.217, 9.998], [1.851, 8.677, 5.621], [6.233, 0.316, 15.977], [4.631, 2.194, 25.181], [9.743, 5.25, 18.66], [8.025, 2.998, 21.488], [2.882, 5.812, 20.37], [2.88, 1.046, 25.605], [0.914, 6.994, 19.847], [3.229, 6.594, 18.204], [2.878, 10.111, 24.078], [6.384, 10.11, 24.076], [7.495, 4.209, 19.798], [4.631, 3.447, 23.599], [2.929, 4.531, 21.982], [6.383, 8.737, 25.546], [9.881, 8.736, 25.557], [8.142, 8.699, 23.595], [2.746, 7.274, 21.719], [2.879, 6.298, 25.607], [10.053, 7.32, 21.714], [4.631, 0.722, 23.79], [9.878, 4.856, 24.082], [8.13, 5.975, 23.786], [6.382, 1.045, 25.604], [2.88, 9.79, 21.975], [6.327, 5.863, 20.352], [4.63, 7.444, 25.178], [4.636, 3.106, 21.418], [1.123, 8.698, 23.595], [8.133, 3.449, 23.598], [6.339, 1.911, 21.851], [6.432, 7.35, 21.706], [2.37, 0.442, 17.953], [1.13, 0.726, 23.789], [2.878, 4.858, 24.085], [4.63, 5.972, 23.792], [1.258, 2.986, 21.465], [9.619, 4.854, 21.724], [6.382, 3.486, 25.552], [7.788, 9.27, 19.604], [8.133, 0.725, 23.786], [7.98, 1.649, 19.862], [0.86, 6.168, 16.612], [1.13, 3.447, 23.602], [2.877, 8.738, 25.546], [6.381, 6.297, 25.605], [8.133, 2.192, 25.18], [6.381, 4.859, 24.081], [7.011, 2.775, 18.483], [4.632, 8.697, 23.595], [4.952, 9.551, 19.728], [5.528, 6.465, 15.751], [6.309, 0.484, 20.187], [6.297, 3.888, 16.713], [7.47, 1.493, 15.061], [9.846, 9.736, 22.0], [8.132, 7.444, 25.177], [9.163, 7.542, 17.441], [9.876, 3.484, 25.556], [8.245, 8.446, 21.519], [1.189, 8.73, 21.411], [1.127, 7.446, 25.179], [2.963, 2.024, 21.385], [9.878, 6.293, 25.607], [9.881, 10.106, 24.08], [9.881, 1.041, 25.607], [1.128, 5.973, 23.791], [4.569, 8.592, 21.52], [6.408, 9.83, 21.914], [6.37, 0.936, 17.795], [8.008, 3.345, 15.551], [2.881, 3.487, 25.557], [1.13, 2.192, 25.184], [3.843, 8.088, 18.631], [1.961, 2.071, 15.617], [9.893, 2.349, 21.761], [0.483, 9.902, 19.751], [4.742, 8.029, 15.506], [0.82, 2.205, 19.447], [3.852, 4.063, 15.286], [1.142, 4.654, 20.275], [4.6, 7.129, 20.073], [6.423, 4.329, 14.247], [2.592, 8.695, 19.458], [4.592, 4.69, 20.049], [5.681, 9.111, 14.705], [4.273, 8.84, 16.926], [10.078, 5.909, 20.356], [8.382, 6.747, 20.157], [6.553, 6.983, 18.385], [7.133, 9.119, 16.876], [3.296, 2.367, 14.84], [0.835, 0.679, 18.602], [7.686, 8.2, 18.156], [5.307, 2.204, 19.645], [8.595, 2.861, 17.261], [4.52, 1.261, 15.316], [9.074, 5.079, 15.678], [3.446, 7.6, 14.442], [9.847, 5.95, 16.99], [5.417, 4.739, 15.474], [6.399, 4.581, 21.984], [10.209, 0.619, 17.353]]}, "structure_after_r2SCAN": {"cell_angstrom": [10.5, 10.5, 31.0], "elements": "O Si Si O O Si Si O O Si O O Si O O O O O Si O O O O O O O O O Si O O Si O O O Si Si O O O Si O O O Si O O Si O O Si Si Si O Si O O O O Si O O Si Si Si O Si Si O O O O Hf Hf O Hf Hf O O O Hf Hf O O O O O O O O O O Hf O O O Hf Hf Hf O O O O O O Hf O Hf O O O O O O O O O Hf Hf Hf O O O Hf O O O Hf O O Hf Hf Hf O O Hf O O Hf O O Hf O Hf V O O O V O O O O O O O O O Tc O O O V Tc V O O O O O V V O O", "tags": "100010111110100100110000101010101110111100001000010111000110101000100110121112112212122212122221121221112221121211222221211111121211212222111122111111111111111111111111111111", "positions_angstrom": [[10.261, 0.084, 10.142], [2.773, 7.508, 6.274], [5.548, 6.995, 7.078], [3.584, 1.217, 8.019], [2.68, 1.539, 10.541], [3.217, 6.475, 8.785], [10.437, 5.012, 10.782], [2.962, 2.376, 13.112], [4.386, 10.111, 10.09], [4.606, 9.737, 11.681], [8.289, 2.524, 9.379], [2.497, 7.604, 7.874], [2.435, 1.206, 12.126], [8.548, 8.969, 6.116], [0.393, 4.509, 6.853], [10.217, 8.943, 12.239], [6.854, 7.806, 7.59], [10.115, 5.268, 9.216], [3.942, 1.108, 9.592], [4.525, 8.155, 12.036], [9.142, 8.653, 8.687], [6.147, 5.694, 6.317], [2.276, 0.732, 5.887], [8.913, 0.657, 7.653], [1.453, 4.463, 11.104], [10.33, 0.14, 5.509], [0.862, 0.89, 12.377], [8.212, 4.478, 7.56], [10.16, 10.482, 11.778], [4.796, 1.503, 5.737], [9.285, 3.999, 11.331], [2.027, 4.667, 6.807], [2.88, 6.546, 10.334], [8.705, 0.373, 12.311], [5.181, 2.108, 9.945], [0.05, 9.358, 9.107], [5.382, 3.708, 9.752], [3.36, 10.41, 12.474], [6.027, 10.372, 12.155], [1.921, 7.793, 12.465], [6.69, 4.342, 7.017], [7.545, 0.778, 5.393], [4.416, 7.71, 6.122], [2.776, 3.269, 6.397], [7.306, 0.652, 11.567], [5.593, 3.934, 8.16], [2.401, 5.958, 5.839], [9.656, 5.201, 7.668], [9.346, 6.672, 7.057], [7.242, 2.263, 11.775], [8.824, 0.057, 6.121], [2.932, 5.144, 11.186], [0.615, 7.818, 11.545], [0.884, 8.289, 10.006], [1.202, 10.078, 6.214], [2.55, 5.073, 8.295], [4.798, 6.534, 8.439], [10.324, 6.415, 11.562], [4.072, 4.294, 10.459], [6.364, 1.635, 6.15], [6.715, 4.338, 10.442], [6.475, 1.238, 7.732], [7.933, 3.315, 10.763], [3.366, 1.736, 6.504], [7.773, 1.135, 8.716], [0.888, 9.844, 7.805], [3.388, 7.32, 12.868], [8.456, 7.984, 7.382], [6.737, 3.186, 5.905], [3.45, 5.699, 12.622], [7.411, 0.209, 9.989], [1.851, 8.677, 5.621], [6.398, 0.352, 15.984], [4.849, 2.119, 25.244], [10.018, 5.301, 18.706], [8.239, 2.962, 21.545], [3.091, 5.772, 20.44], [3.098, 0.971, 25.668], [1.145, 6.967, 19.964], [3.453, 6.531, 18.3], [3.096, 10.036, 24.14], [6.601, 10.035, 24.139], [7.71, 4.192, 19.832], [4.848, 3.372, 23.662], [3.142, 4.449, 22.021], [6.601, 8.662, 25.609], [10.099, 8.661, 25.62], [8.359, 8.624, 23.657], [2.984, 7.209, 21.803], [3.096, 6.223, 25.669], [10.264, 7.216, 21.834], [4.849, 0.647, 23.853], [10.096, 4.781, 24.145], [8.348, 5.9, 23.849], [6.599, 0.97, 25.667], [3.095, 9.721, 22.02], [6.53, 5.809, 20.421], [4.848, 7.37, 25.241], [4.85, 3.052, 21.491], [1.34, 8.624, 23.657], [8.351, 3.374, 23.66], [6.55, 1.851, 21.906], [6.652, 7.285, 21.778], [2.567, 0.351, 17.937], [1.347, 0.651, 23.852], [3.095, 4.783, 24.147], [4.847, 5.897, 23.854], [1.497, 2.897, 21.56], [9.722, 4.796, 21.776], [6.6, 3.412, 25.615], [7.976, 9.24, 19.625], [8.35, 0.65, 23.849], [8.155, 1.622, 19.89], [1.078, 6.326, 16.668], [1.347, 3.372, 23.665], [3.094, 8.663, 25.609], [6.598, 6.222, 25.668], [8.35, 2.117, 25.242], [6.598, 4.784, 24.144], [7.175, 2.765, 18.544], [4.849, 8.622, 23.657], [5.18, 9.473, 19.764], [5.767, 6.526, 15.694], [6.506, 0.444, 20.234], [6.511, 3.942, 16.756], [7.639, 1.533, 15.089], [10.057, 9.65, 22.034], [8.35, 7.37, 25.24], [9.304, 7.579, 17.458], [10.094, 3.409, 25.618], [8.436, 8.414, 21.581], [1.424, 8.668, 21.484], [1.345, 7.37, 25.241], [3.2, 1.941, 21.487], [10.095, 6.218, 25.669], [10.098, 10.032, 24.142], [10.098, 0.966, 25.67], [1.346, 5.898, 23.853], [4.792, 8.535, 21.591], [6.65, 9.766, 21.955], [6.533, 0.947, 17.79], [8.263, 3.356, 15.637], [3.098, 3.412, 25.62], [1.347, 2.117, 25.247], [4.052, 8.044, 18.712], [2.204, 2.266, 15.733], [10.11, 2.307, 21.788], [0.72, 9.863, 19.806], [4.882, 8.047, 15.507], [1.143, 2.156, 19.504], [4.16, 4.133, 15.176], [1.289, 4.634, 20.443], [4.804, 7.079, 20.157], [6.784, 4.387, 14.279], [2.806, 8.652, 19.537], [4.806, 4.647, 20.111], [5.759, 9.185, 14.708], [4.407, 8.757, 16.961], [10.274, 5.889, 20.46], [8.596, 6.726, 20.203], [6.722, 6.973, 18.44], [7.224, 9.112, 16.88], [3.49, 2.458, 14.846], [1.072, 0.633, 18.654], [7.815, 8.213, 18.168], [5.498, 2.159, 19.703], [8.782, 2.842, 17.346], [4.677, 1.32, 15.312], [9.353, 5.074, 15.776], [3.561, 7.589, 14.462], [10.079, 6.027, 17.052], [5.719, 4.788, 15.464], [6.62, 4.518, 22.035], [10.404, 0.61, 17.448]]}, "run_times": ["melt and quench of 2 cells with the learned potential PET-MAD, 64 runs (174 atoms): 2,580 to 5,944 s each on 4 vCPUs (AMD EPYC, Intel Xeon).", "r²SCAN relaxation, 127 runs (174 atoms): 127 to 1,290 s each on 16 vCPUs (AMD EPYC, Intel Xeon).", "HSE06 single point, 4 runs (174 atoms): 1,443 to 2,003 s each on 16 vCPUs (Intel Xeon)."]}